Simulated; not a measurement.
{"formula": "LiPuNS", "space_group": "R-3m", "property": "relaxed structure and formation energy", "method": {"name": "r²SCAN", "program": "dft", "known_error": "On compounds of Pa to Cm in our tests, with or without rVV10, it missed over 50 measured formation enthalpies by 0.07 to 0.08 eV per atom and 147 volumes by 2.2% on average."}, "notes": ["A learned potential took the relaxation's first steps, and DFT finished it. No distortion of lower symmetry was looked for, except any that an order of spins or orbitals brings, so the crystal may be unstable against one.", "In our tests the cohesive energies of Th to Cm missed by up to 1 eV per atom.", "The density takes Pu's mass number as 244.", "A partly filled 5f shell has several states in r²SCAN, and a calculation can end in one that is up to 0.1 eV per atom above the lowest, with another gap and another ranking of the magnetic orders.", "The moments on plutonium are the spins alone, without the orbital moment, which opposes the spin and is usually as large or larger. The real moments on plutonium, and their order, may be quite different, or they may vanish.", "Plutonium has no stable isotope, so this crystal is radioactive.", "r²SCAN can choose the wrong magnetic order, or give one to a crystal that really has none."], "values": {"formation_energy_eV_per_atom": -1.659, "cohesive_energy_eV_per_atom": 4.8, "band_gap_eV": 0.5, "gap_is_direct": false, "least_direct_gap_eV": 0.63, "density_g_per_cm3": 7.61, "volume_Å3_per_atom": 16.2, "magnetic_order": "ferromagnetic", "kind_of_order_is_decided_in_this_method": true, "net_moment_μB_per_formula_unit": 4.0, "dimensions_of_bonding": 3, "is_polar": false, "nearest_neighbours_Å": {"Pu–N": 2.24, "Li–S": 2.38}, "neighbours": {"Li": "4 S (3 at 2.38 and 1 at 2.50 Å) [LiS₄ tetrahedron]", "Pu": "4 N (1 at 2.24 and 3 at 2.30 Å) and 3 S at 2.96 Å", "N": "4 Pu (1 at 2.24 and 3 at 2.30 Å)", "S": "4 Li (3 at 2.38 and 1 at 2.50 Å) and 3 Pu at 2.96 Å"}, "shortest_distances_of_other_pairs_Å": {"Li–Li": 2.81, "Li–Pu": 3.53, "Pu–Pu": 3.57}}, "structure": {"cell": {"a": 3.877, "c": 29.866}, "sites": [["Li", "6c", 0, 0, 0.1952], ["Pu", "6c", 0, 0, 0.38], ["N", "6c", 0, 0, 0.305], ["S", "6c", 0, 0, 0.1115]], "relaxed_in": "r²SCAN", "before_relaxation": {"source": "a calculated one from the Alexandria database", "space_group": "R-3m", "cell": {"a": 3.849, "c": 29.655}, "sites": [["Li", "6c", 0, 0, 0.1952], ["Pu", "6c", 0, 0, 0.3801], ["N", "6c", 0, 0, 0.3053], ["S", "6c", 0, 0, 0.1107]]}}, "notes_on_the_results": {"notes": ["Through its 4 S, Li shares edges with 3 Li and 3 Pu, and corners with 6 Li (Li–S–Li 109°) and 6 Pu. Through its 4 N and 3 S, Pu shares edges with 3 Li and 9 Pu, and corners with 6 Li.", "The formation energy is relative to bcc Li, distorted δ-Pu (not its usual form, antiferromagnetic in r²SCAN, unlike the real metal), N₂ molecules and orthorhombic S₈.", "No energy above the hull was calculated in this method.", "An order of the f orbitals strains the crystal by up to 0.5% and shifts atoms by up to 0.04 Å, which is averaged out in the structure that is given. Before that averaging, half of Pu has 4 N at 2.25 to 2.35 Å and half has 4 N (1 at 2.22 and 3 at 2.30 Å).", "The band gap is indirect, from Γ to a point near k = (0.44, 0.12, 0.13). Both edges of the gap belong to the majority spin. The least direct gap within one spin lies at a point near k = (0.32, 0.26, 1.51). r²SCAN puts the filled 5f levels of plutonium too high and the empty ones too low, so the real gap may be much wider than r²SCAN's. Spin–orbit coupling, which is left out, splits the 5f bands of plutonium, and may change the band gap markedly. Here k is in the reciprocal axes of the conventional cell.", "The f electrons can settle in several states here, and a plain start needn't reach the lowest. So after a first relaxation and search of the magnetic orders, the DFT code searched for it, on coarse settings and with no symmetry imposed. The r²SCAN structure and order were then found again, starting from that search's orbitals, which may have less symmetry than the structure that is given. A lower state may still exist, as in a larger cell. Each search of the orbitals was also tried with a negligible U, of 10⁻⁶ eV, which can change where it ends. The crystal isn't compared with competing phases, since their orbitals weren't searched in that way. The ground state wasn't run with spin–orbit coupling, since such a run can't be started from chosen orbitals here."]}, "run_times": {"relaxation_and_ground_state": ["The learned potential PET-OMat, first guess at the structure, which DFT may not use (8 atoms): 5 s on 4 vCPUs (Intel Xeon).", "r²SCAN single point, 27 runs (spin-polarised): from 24 s (8 atoms, 100 k-points) to 24 min (32 atoms, 32 k-points, light settings) on 4 vCPUs (Intel Xeon), summing to 2.1 h.", "r²SCAN single point, 10 runs (spin-polarised): from 17 s (16 atoms, 169 k-points, light settings) to 4.2 min (16 atoms, 196 k-points, light settings) on 16 vCPUs, summing to 18 min.", "r²SCAN single point (8 atoms, 169 k-points, spin-polarised): 3.4 min on 8 vCPUs (Intel Xeon).", "r²SCAN relaxation, 4 runs (spin-polarised): from 32 s (8 atoms, 432 k-points, 8 steps) to 13 min (16 atoms, 160 k-points, 2 steps) on 16 vCPUs, summing to 26 min.", "r²SCAN relaxation, 3 runs (8 atoms, spin-polarised): from 18 min (160 k-points, 9 steps) to 36 min (320 k-points, 6 steps) on 4 vCPUs (Intel Xeon), summing to 89 min.", "r²SCAN relaxation, with its SCF unconverged (16 atoms, 150 k-points, spin-polarised): 37 s on 16 vCPUs (AMD EPYC).", "r²SCAN search for the lowest filling of the orbitals, 2 runs (8 atoms, 25 k-points, spin-polarised, light settings): 34 to 46 s each on 8 vCPUs (Intel Xeon).", "r²SCAN search for the lowest filling of the orbitals, 4 runs (spin-polarised, light settings): from 57 s (8 atoms, 24 k-points) to 6.0 min (16 atoms, 16 k-points) on 4 vCPUs (Intel Xeon), summing to 11 min.", "r²SCAN single point with band energies, 3 runs (8 atoms, 320 k-points, spin-polarised): from 11 min (bands at 498 k-points) to 20 min (bands at 15 k-points) on 4 vCPUs (Intel Xeon), summing to 43 min.", "Together these used 30 vCPU-hours."]}}